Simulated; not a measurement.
{"material": "amorphous Ti₀.₇Ga₀.₃O₁.₈₅ on monolayer MoTe₂", "family": "amorphous insulators on monolayer channels", "design": {"channel": "MoTe2", "host": "Ti", "guest": "Ga", "share": 0.3, "nitrogen": 0}, "what": "one cell of amorphous Ti₀.₇Ga₀.₃O₁.₈₅", "formula": "Ga12Ti28O74", "method": "Quenched from the melt with the learned potential PET-MAD, which also gave the vibrations, and relaxed with its cell in r²SCAN (our DFT code). The gap with vibrations is from one snapshot, so its difference from the gap at rest is noisy. A gap is at Γ. It passes over one filled level for every 20 anions, and up to as many empty ones that are spread over fewer than ten atoms. The number of empty levels that are passed over is 0 in r²SCAN, 1 in HSE06, and in dielectric-dependent PBE0 1 at rest and 3 in the snapshot. So those four gaps may not all end on the same level. With no empty level passed over in each, and the same filled ones, the gaps would be 3.34, 4.55, 5.16 and 4.82 eV. Our DFT code is version 0.2.0, and VASP is version 6.6.1, in our patched build r10. PET-MAD gives forces in two ways, as the gradient of its energy and by a quicker direct prediction, which needn't agree with it. This cell was quenched with the gradient, and the glasses in the method's own check against measurements with the direct forces. The optical permittivity is from r²SCAN in VASP.", "check_against_measurements": {"summary": "This method failed its check, against 20 barriers for holes by photoemission on MoS₂ and WS₂ of one or more layers. A change of insulator was 1.31 eV off (root mean square), where 0.5 was allowed and predicting no change gives 1.28. The values were 1.0 eV off, and the worst, one each of TiO₂ and ZnO, 2.5 eV. Three changes of channel on silica were 0.95 eV off, against 0.57. Six conduction edges by internal photoemission were from 0.4 eV too low to 1.4 eV too high. These figures are from before hydrogen was tethered to the anions in the melt. The channel's gap, which the barrier for electrons subtracts, is unchecked, as are the density, the permittivity and the bonds.", "properties": {}}, "caveats": ["By our own rule, a cell is partly crystallised if its cations' strongest Bragg peak is over half a perfect crystal's. Glassy ones have 0.15 to 0.4 of it, and some lie between.", "The hybrid's gaps of these glasses can miss those of real films by about 2 eV either way. Silica's is 9.9 eV against a measured 8.9 (Afanas'ev and Stesmans, 2000)."], "quench_ps": 13.8, "partly_crystallised": false, "density_g_cm3": 3.716, "optical_permittivity_zz": 4.27, "gap_ev": {"r2scan": 3.339, "hse06": 4.572, "dielectric_dependent_pbe0": 5.186, "dielectric_dependent_pbe0_with_vibrations": 5.118}, "cations": {"Ga": {"anions_around": 4.333, "median_bond_angstrom": 1.874}, "Ti": {"anions_around": 5.214, "median_bond_angstrom": 1.916}}, "largest_force_left_ev_angstrom": 0.043, "structure_from_learned_potential": {"lattice_angstrom": [[11.429, 0.0, 0.0], [0.0, 11.429, 0.0], [0.0, 0.0, 11.429]], "sites_fractional": [["O", 0.2039, 0.4484, 0.7071], ["Ga", 0.3252, 0.3316, 0.6724], ["O", 0.599, 0.408, 0.4592], ["O", 0.7555, 0.7593, 0.3803], ["Ti", 0.2294, 0.6002, 0.4258], ["O", 0.4863, 0.1536, 0.1845], ["Ti", 0.1906, 0.1599, 0.4375], ["O", 0.1212, 0.9018, 0.1777], ["Ti", 0.0925, 0.2474, 0.1962], ["O", 0.5643, 0.5494, 0.7753], ["O", 0.2602, 0.9548, 0.7254], ["Ti", 0.4051, 0.801, 0.3178], ["O", 0.825, 0.1606, 0.3932], ["Ti", 0.4656, 0.5748, 0.1472], ["O", 0.5194, 0.5743, 0.9908], ["O", 0.0683, 0.0857, 0.7685], ["Ti", 0.5656, 0.9045, 0.7393], ["Ti", 0.4769, 0.6707, 0.8371], ["O", 0.1609, 0.5085, 0.9674], ["Ti", 0.1223, 0.5283, 0.1395], ["O", 0.9708, 0.5162, 0.1043], ["O", 0.3589, 0.7769, 0.9571], ["O", 0.5076, 0.465, 0.2614], ["O", 0.41, 0.6169, 0.4083], ["O", 0.1382, 0.6999, 0.0644], ["Ti", 0.7484, 0.0662, 0.9262], ["O", 0.8179, 0.9776, 0.5335], ["O", 0.21, 0.2385, 0.5919], ["Ti", 0.6271, 0.4646, 0.9166], ["O", 0.7191, 0.9323, 0.9933], ["O", 0.7063, 0.0016, 0.7724], ["Ti", 0.1939, 0.6107, 0.6768], ["O", 0.2505, 0.7684, 0.3479], ["O", 0.1171, 0.5831, 0.538], ["O", 0.9446, 0.2671, 0.5887], ["O", 0.4328, 0.4169, 0.589], ["O", 0.3018, 0.6755, 0.58], ["Ga", 0.5925, 0.2196, 0.0888], ["Ti", 0.4625, 0.696, 0.5414], ["O", 0.6831, 0.3171, 0.2087], ["O", 0.4573, 0.9638, 0.8443], ["Ti", 0.091, 0.78, 0.2895], ["Ti", 0.7979, 0.7069, 0.2358], ["O", 0.594, 0.345, 0.7832], ["Ga", 0.3691, 0.0511, 0.6291], ["Ga", 0.9373, 0.682, 0.7418], ["Ti", 0.4286, 0.4133, 0.4098], ["O", 0.5827, 0.0768, 0.3939], ["O", 0.0841, 0.2758, 0.3758], ["O", 0.2027, 0.1303, 0.2605], ["O", 0.9489, 0.5427, 0.8224], ["Ga", 0.074, 0.2296, 0.6765], ["O", 0.87, 0.6703, 0.5963], ["O", 0.6991, 0.1933, 0.6027], ["Ti", 0.7398, 0.7758, 0.9522], ["Ga", 0.8185, 0.3042, 0.1155], ["O", 0.7359, 0.5993, 0.9301], ["O", 0.3255, 0.0697, 0.4733], ["O", 0.3194, 0.6146, 0.8173], ["Ga", 0.2646, 0.6399, 0.9708], ["Ga", 0.2499, 0.0001, 0.1735], ["O", 0.5125, 0.984, 0.6196], ["Ti", 0.4472, 0.11, 0.3279], ["Ti", 0.9205, 0.2853, 0.4092], ["O", 0.2986, 0.0215, 0.0249], ["O", 0.9339, 0.2857, 0.2237], ["O", 0.4698, 0.7597, 0.7007], ["O", 0.9181, 0.721, 0.9856], ["O", 0.9787, 0.9056, 0.6595], ["O", 0.4796, 0.7226, 0.203], ["O", 0.5445, 0.3507, 0.9994], ["O", 0.4025, 0.2621, 0.3811], ["Ti", 0.0334, 0.8106, 0.0443], ["Ga", 0.1909, 0.3965, 0.8634], ["O", 0.7407, 0.5576, 0.2455], ["O", 0.8259, 0.4054, 0.3998], ["O", 0.0543, 0.1964, 0.0462], ["O", 0.8476, 0.2081, 0.8277], ["O", 0.4138, 0.187, 0.7066], ["Ti", 0.6037, 0.452, 0.6293], ["O", 0.0786, 0.0683, 0.4873], ["Ga", 0.8135, 0.9094, 0.6926], ["Ga", 0.9738, 0.9513, 0.503], ["O", 0.8398, 0.7965, 0.8082], ["Ti", 0.8854, 0.5438, 0.9635], ["O", 0.9514, 0.7643, 0.1982], ["Ti", 0.7137, 0.0964, 0.4857], ["O", 0.7911, 0.4038, 0.9889], ["O", 0.7527, 0.4255, 0.656], ["O", 0.1246, 0.8889, 0.9143], ["O", 0.6845, 0.8223, 0.6295], ["Ti", 0.7373, 0.7112, 0.5321], ["O", 0.5737, 0.1419, 0.9296], ["O", 0.3389, 0.3307, 0.8492], ["Ti", 0.6819, 0.4311, 0.3186], ["O", 0.1686, 0.3792, 0.1703], ["O", 0.4876, 0.8223, 0.4531], ["O", 0.3786, 0.9552, 0.2656], ["O", 0.6073, 0.6098, 0.557], ["Ti", 0.3212, 0.9233, 0.9073], ["O", 0.0224, 0.8325, 0.4145], ["O", 0.5994, 0.7781, 0.8751], ["Ga", 0.8092, 0.2773, 0.6854], ["O", 0.1177, 0.6085, 0.2894], ["O", 0.3135, 0.5697, 0.1182], ["Ti", 0.1075, 0.9205, 0.7597], ["O", 0.0967, 0.7277, 0.7407], ["O", 0.0719, 0.2961, 0.8252], ["O", 0.2711, 0.4505, 0.4073], ["Ti", 0.9894, 0.1578, 0.9008], ["O", 0.7494, 0.1687, 0.06], ["O", 0.9125, 0.0265, 0.9407], ["Ti", 0.4885, 0.2465, 0.8476], ["O", 0.7173, 0.752, 0.1147]]}, "structure_after_r2scan": {"lattice_angstrom": [[11.312, -0.062, -0.057], [-0.062, 11.896, -0.042], [-0.057, -0.042, 11.16]], "sites_fractional": [["O", 0.1994, 0.444, 0.706], ["Ga", 0.3326, 0.3128, 0.6731], ["O", 0.599, 0.4141, 0.4554], ["O", 0.7509, 0.7553, 0.3779], ["Ti", 0.2323, 0.5852, 0.4246], ["O", 0.4961, 0.1474, 0.1828], ["Ti", 0.1861, 0.1612, 0.4422], ["O", 0.1206, 0.8921, 0.1892], ["Ti", 0.0961, 0.2525, 0.1953], ["O", 0.5636, 0.5469, 0.7792], ["O", 0.2491, 0.9565, 0.7503], ["Ti", 0.406, 0.8139, 0.3076], ["O", 0.8283, 0.1679, 0.3871], ["Ti", 0.4644, 0.5746, 0.1555], ["O", 0.5142, 0.5643, 0.9967], ["O", 0.1159, 0.1186, 0.798], ["Ti", 0.5613, 0.8958, 0.7393], ["Ti", 0.4798, 0.6677, 0.8425], ["O", 0.1599, 0.5101, 0.9669], ["Ti", 0.1212, 0.5246, 0.143], ["O", 0.9681, 0.5117, 0.1068], ["O", 0.3558, 0.7662, 0.9518], ["O", 0.5009, 0.456, 0.2554], ["O", 0.4136, 0.5864, 0.4229], ["O", 0.1375, 0.6915, 0.072], ["Ti", 0.7617, 0.067, 0.9121], ["O", 0.8243, 0.975, 0.53], ["O", 0.2021, 0.2549, 0.5868], ["Ti", 0.6227, 0.4628, 0.9193], ["O", 0.7577, 0.9349, 0.9838], ["O", 0.7036, 0.9969, 0.7661], ["Ti", 0.1992, 0.6092, 0.681], ["O", 0.2624, 0.7549, 0.3417], ["O", 0.1225, 0.5594, 0.5387], ["O", 0.9435, 0.3041, 0.5769], ["O", 0.4323, 0.4052, 0.5907], ["O", 0.2943, 0.6828, 0.5737], ["Ga", 0.6014, 0.2135, 0.0849], ["Ti", 0.457, 0.689, 0.5387], ["O", 0.6851, 0.3172, 0.1997], ["O", 0.4632, 0.9516, 0.8574], ["Ti", 0.0952, 0.7728, 0.3018], ["Ti", 0.7925, 0.7025, 0.2341], ["O", 0.5905, 0.3459, 0.779], ["Ga", 0.3517, 0.0422, 0.6464], ["Ga", 0.9353, 0.6782, 0.7425], ["Ti", 0.4245, 0.4071, 0.4082], ["O", 0.5833, 0.0741, 0.402], ["O", 0.0834, 0.2779, 0.3721], ["O", 0.1985, 0.1321, 0.257], ["O", 0.9335, 0.5417, 0.8191], ["Ga", 0.0811, 0.3426, 0.6503], ["O", 0.8703, 0.6722, 0.5914], ["O", 0.709, 0.1905, 0.5992], ["Ti", 0.7459, 0.7784, 0.9556], ["Ga", 0.8209, 0.3062, 0.1038], ["O", 0.7279, 0.5994, 0.9397], ["O", 0.3145, 0.0751, 0.4864], ["O", 0.3215, 0.6024, 0.8149], ["Ga", 0.2621, 0.6374, 0.9713], ["Ga", 0.2391, 0.0009, 0.1765], ["O", 0.4875, 0.9648, 0.625], ["Ti", 0.4497, 0.1127, 0.3289], ["Ti", 0.9179, 0.2945, 0.3958], ["O", 0.2903, 0.0099, 0.0249], ["O", 0.9355, 0.2927, 0.2164], ["O", 0.4718, 0.7494, 0.7036], ["O", 0.9112, 0.7127, 0.9947], ["O", 0.9868, 0.9206, 0.6747], ["O", 0.4805, 0.7212, 0.2062], ["O", 0.5436, 0.34, 0.996], ["O", 0.4054, 0.2563, 0.3801], ["Ti", 0.0347, 0.7992, 0.0541], ["Ga", 0.1979, 0.3976, 0.8699], ["O", 0.7217, 0.5614, 0.2313], ["O", 0.8242, 0.413, 0.384], ["O", 0.0499, 0.2045, 0.0406], ["O", 0.8451, 0.2147, 0.8199], ["O", 0.4142, 0.1765, 0.7111], ["Ti", 0.6, 0.4553, 0.6267], ["O", 0.0684, 0.0741, 0.4796], ["Ga", 0.8155, 0.9064, 0.692], ["Ga", 0.9846, 0.9501, 0.5109], ["O", 0.8423, 0.7928, 0.8057], ["Ti", 0.8774, 0.5453, 0.9653], ["O", 0.9522, 0.7543, 0.2138], ["Ti", 0.7254, 0.0954, 0.4816], ["O", 0.7838, 0.4059, 0.9821], ["O", 0.7494, 0.4277, 0.6548], ["O", 0.1111, 0.8782, 0.9324], ["O", 0.6837, 0.8224, 0.6273], ["Ti", 0.7328, 0.7095, 0.5326], ["O", 0.5863, 0.1385, 0.9202], ["O", 0.3373, 0.3246, 0.8475], ["Ti", 0.6782, 0.4332, 0.3088], ["O", 0.1705, 0.3796, 0.1643], ["O", 0.4886, 0.8073, 0.4464], ["O", 0.3735, 0.9638, 0.2696], ["O", 0.6064, 0.6097, 0.5615], ["Ti", 0.3205, 0.9136, 0.9064], ["O", 0.0416, 0.829, 0.4348], ["O", 0.6002, 0.7766, 0.8822], ["Ga", 0.8094, 0.2873, 0.6801], ["O", 0.1168, 0.6039, 0.2952], ["O", 0.311, 0.5699, 0.1245], ["Ti", 0.0778, 0.9716, 0.8032], ["O", 0.096, 0.7008, 0.7463], ["O", 0.0581, 0.3236, 0.818], ["O", 0.2664, 0.4393, 0.3946], ["Ti", 0.0003, 0.1861, 0.8852], ["O", 0.7627, 0.1673, 0.0524], ["O", 0.9349, 0.034, 0.8856], ["Ti", 0.4962, 0.2444, 0.8497], ["O", 0.7143, 0.7682, 0.1199]]}, "run_times": ["r²SCAN and HSE06 on the channel in our DFT code, 2 runs (3 to 12 atoms): 17 to 235 s each on 16 vCPUs (AMD EPYC, Intel Xeon).", "melt and quench of the film with PET-MAD, 16 runs (163 atoms): 2,691 to 2,985 s each on 4 vCPUs (AMD EPYC).", "relaxation of the sheet on the film with PET-MAD and D3, 16 runs (199 atoms): 531 to 1,310 s each on 4 vCPUs (AMD EPYC, Intel Xeon).", "r²SCAN+rVV10 relaxation of the stack in our DFT code, 16 runs (199 atoms): 141 to 781 s each on 16 vCPUs (AMD EPYC, Intel Xeon).", "melt, quench and vibrations of the glass with PET-MAD, on its energy's gradient, 6 runs (114 atoms): 4,845 to 5,196 s each on 4 vCPUs (AMD EPYC).", "r²SCAN relaxation of the glass in our DFT code, 6 runs (114 atoms): 196 to 610 s each on 16 vCPUs (AMD EPYC).", "levels of the glass in our DFT code, once with HSE06 and twice with dielectric-dependent PBE0, 6 runs (114 atoms): 370 to 831 s each on 16 vCPUs (AMD EPYC, Intel Xeon)."]}